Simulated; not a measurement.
{"formula": "KBaRhO3", "space_group": "C2/m", "property": "electric field gradients and quadrupole couplings", "method": {"name": "r²SCAN", "program": "dft", "known_error": "In our tests on 74 crystals, none a known magnet or with a U, 83 quadrupole couplings lay typically 10% from the measured ones, but small ones can be far off, and in four salts with nearly degenerate d orbitals Fe's Mössbauer splittings were mostly 1.6 to 3 times too large."}, "notes": ["The gradients are for atoms at rest. Vzz is the tensor's principal value of largest size. A coupling is the size of eQVzz/h, for the isotope's tabulated quadrupole moment Q (Stone, IAEA, INDC(NDS)-0833, 2021). A site's number counts its element's sites in the structure's order.", "The gradients are those of the magnetic state, whose order, uneven filling of the orbitals or slight distortion can give a site a gradient or an asymmetry that the structure's symmetry forbids. Where it makes a site's atoms differ, the largest is given. An NQR line leaves out the hyperfine field of that order, which would split it.", "The remaining notes are on the crystal's structure and ground state.", "r²SCAN can choose the wrong magnetic order, or give one to a crystal that really has none."], "caution": "Some of these results are doubtful; see the notes after them.", "structure": {"cell": {"a": 13.8, "b": 4.073, "c": 7.832, "beta": 107.51}, "sites": [["K", "4i", 0.1413, 0, 0.0684], ["Ba", "4i", 0.1477, 0, 0.584], ["Rh", "4i", 0.4971, 0, 0.7485], ["O", "4i", 0.0036, 0, 0.2773], ["O", "4i", 0.3527, 0, 0.6631], ["O", "4i", 0.3599, 0, 0.1845]], "relaxed_in": "r²SCAN", "starting_structure": "a calculated one from the Alexandria database"}, "values": {"sites": {"K": {"Vzz_1e21_V_per_m2": 1.05, "asymmetry": 0.97, "Vzz_axis": "towards a neighbouring O", "isotope": "39K", "quadrupole_coupling_size_MHz": 1.54, "highest_NQR_line_MHz": 0.88}, "Ba": {"Vzz_1e21_V_per_m2": 4.93, "asymmetry": 0.81, "isotope": "137Ba", "quadrupole_coupling_size_MHz": 28.1, "highest_NQR_line_MHz": 15.5}, "Rh": {"Vzz_1e21_V_per_m2": -9.8, "asymmetry": 0.73}, "O1": {"Vzz_1e21_V_per_m2": 13.2, "asymmetry": 0.05, "isotope": "17O", "quadrupole_coupling_size_MHz": 8.16, "highest_NQR_line_MHz": 2.45}, "O2": {"Vzz_1e21_V_per_m2": -3.99, "asymmetry": 0.53, "isotope": "17O", "quadrupole_coupling_size_MHz": 2.47, "highest_NQR_line_MHz": 0.706}, "O3": {"Vzz_1e21_V_per_m2": -4.27, "asymmetry": 0.58, "isotope": "17O", "quadrupole_coupling_size_MHz": 2.64, "highest_NQR_line_MHz": 0.75}}}, "ground_state": {"method": "r²SCAN", "program": "dft", "energy_above_hull_meV_per_atom": 27, "magnetic_order": "antiferromagnetic"}, "notes_on_the_results": {"notes": ["Where the asymmetry is near 1, Vzz's sign and axis say little.", "The remaining notes are on the crystal's structure and ground state.", "Against the structure on which the magnetic orders were first compared, the lowest one's relaxation strains the crystal by up to 1.8% and shifts atoms by up to 0.11 Å.", "Without a U, the gap in r²SCAN of a compound with moments on an open d shell can be several times too narrow.", "The ground state leaves out spin–orbit coupling, which is strong on Rh, and can change or remove the moments, and with them the order and any gap."]}, "run_times": {"this_property": ["r²SCAN single point with electric field gradients (24 atoms, 112 k-points, spin-polarised): 52 s on 16 vCPUs (Intel Xeon)."]}}